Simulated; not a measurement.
{"formula": "La2YMgFe", "space_group": "P4/mmm", "property": "electric field gradients and quadrupole couplings", "method": {"name": "r²SCAN", "program": "dft", "known_error": "In our tests on 74 crystals, none a known magnet or with a U, 83 quadrupole couplings lay typically 10% from the measured ones, but small ones can be far off, and in four salts with nearly degenerate d orbitals Fe's Mössbauer splittings were mostly 1.6 to 3 times too large."}, "notes": ["The gradients are for atoms at rest. Vzz is the tensor's principal value of largest size. A coupling is the size of eQVzz/h, for the isotope's tabulated quadrupole moment Q (Stone, IAEA, INDC(NDS)-0833, 2021).", "The gradients are those of the magnetic state, whose order, uneven filling of the orbitals or slight distortion can give a site a gradient or an asymmetry that the structure's symmetry forbids. Where it makes a site's atoms differ, the largest is given. An NQR line leaves out the hyperfine field of that order, which would split it.", "The remaining notes are on the crystal's structure and ground state.", "r²SCAN puts the magnetic metals Cr, Fe and Co too low in energy beside many of their compounds, so one that has been made can seem unstable, most of all where that element is among its competing phases."], "caution": "Some of these results are doubtful; see the notes after them.", "values": {"sites": {"La": {"Vzz_1e21_V_per_m2": 23.5, "asymmetry": 0.51, "Vzz_axis": "at right angles to c (towards a neighbouring Fe)", "isotope": "139La", "quadrupole_coupling_size_MHz": 117, "highest_NQR_line_MHz": 24.4}, "Y": {"Vzz_1e21_V_per_m2": -10.2, "asymmetry": 0.0}, "Mg": {"Vzz_1e21_V_per_m2": -0.15, "asymmetry": 0.0, "isotope": "25Mg", "quadrupole_coupling_size_MHz": 0.741, "highest_NQR_line_MHz": 0.222}, "Fe": {"Vzz_1e21_V_per_m2": -4.96, "asymmetry": 0.0}}}, "structure": {"cell": {"a": 5.171, "c": 5.542}, "sites": [["La", "2e", 0, 0.5, 0.5], ["Y", "1a", 0, 0, 0], ["Mg", "1c", 0.5, 0.5, 0], ["Fe", "1b", 0, 0, 0.5]], "relaxed_in": "r²SCAN", "starting_structure": "a calculated one from the Alexandria database"}, "ground_state": {"method": "r²SCAN", "program": "dft", "energy_above_hull_meV_per_atom": 195, "magnetic_order": "antiferromagnetic", "kind_of_order_is_decided_in_this_method": false}, "notes_on_the_results": {"notes": ["At Y, Mg and Fe, a coarser mesh of k-points may change the gradient by up to a quarter, or by 0.04 × 10²¹ V/m² where it is small.", "The remaining notes are on the crystal's structure and ground state.", "The magnetic order is undecided, since the lowest states are too close to rank with confidence. DFT often gives a metal weak moments that the real one lacks, so this one's may not be real."]}, "run_times": {"this_property": ["r²SCAN single point with electric field gradients, 2 runs (10 atoms, spin-polarised): 54 s (576 k-points) and 3.7 min (1,280 k-points) on 16 vCPUs."]}}